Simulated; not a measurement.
{"formula": "Y(BH4)3", "space_group": "Fm-3c", "property": "point defect", "of": {"defect": "H vacancy"}, "method": {"name": "HSE06 supercell at one k-point, with the atoms held where r²SCAN left them after a search in PBEsol, and corrected for its size", "program": "VASP 6.6.1, with our DFT code for the band gap and the permittivities, and pydefect 0.10.1 for the correction", "known_error": "Seven anion vacancies' levels were 0.5 eV from measured ones on average."}, "notes": ["Charges from +1 to −1 were calculated, in a supercell of 128 atoms whose images lie 11.0 Å apart. There, at one mean-value k-point, away from Γ, VASP relaxed six defect structures with PBEsol, and then, with r²SCAN, the best at each charge that the defect held. A relaxation stops, often at its first step in the second functional, once it is predicted to gain under 4 meV more in the first or 8 meV in the second, and that gain is counted. One that runs out of steps may have up to 50 meV left. The size correction (after Kumagai and Oba) uses a static permittivity of 5.0.", "Only the nearest neighbours are listed, so longer bonds may be left out.", "The remaining notes are on the crystal's structure and ground state.", "The gap in r²SCAN is typically 20 to 30% too narrow, by our tests."], "caution": "Some of these results are doubtful; see the notes after them.", "structure": {"cell": {"a": 10.993}, "sites": [["Y", "8b", 0, 0, 0], ["B", "24c", 0.25, 0, 0], ["H", "96i", 0, 0.0927, 0.1886]], "relaxed_in": "r²SCAN", "starting_structure": "a calculated one from the Open Quantum Materials Database"}, "values": {"host_band_gap_eV": 5.89, "stable_charges": [1, 0, -1], "transition_levels": [{"charges": "+1/0", "above_valence_band_eV": 4.06, "below_conduction_band_eV": 1.83}, {"charges": "0/-1", "above_valence_band_eV": 5.35, "below_conduction_band_eV": 0.54}]}, "ground_state": {"method": "r²SCAN", "program": "our DFT code", "energy_above_hull_meV_per_atom": 0, "magnetic_order": "none"}, "notes_on_the_results": {"notes": ["VASP then ran HSE06 on three of the defect's structures and on the perfect cell, with the atoms held. Those are the states that were stable in r²SCAN or might become so, and the hybrid hasn't tested any other charge. The valence-band top is the perfect cell's highest level, moved by r²SCAN's step from its k-point to the true top, and the gap of 5.9 eV is HSE06's by our DFT code.", "As the Fermi level rises through the gap, the defect's charge goes from +1 to 0, then −1. (+1/0) lies 4.06 eV above the valence-band top and 1.83 eV below the conduction-band bottom. (0/−1) lies 5.35 eV above the valence-band top and 0.54 eV below the conduction-band bottom.", "Counting from the valence-band top, the study from r²SCAN's energies, in the same gap, has (+1/0) at 3.84 eV; (0/−1) at 5.38 eV.", "At a charge of +1, one B atom nearby moves 1.4 Å away from the site, and then has 4 H at 1.20 to 1.29 Å. At a charge of 0, with one unpaired electron and 57% of the atoms' spin on one B, its nearest B (at first 1.22 Å away) moves about 0.1 Å outwards. At a charge of −1, its nearest B (at first 1.22 Å away) moves about 0.1 Å inwards.", "HSE06 often makes so wide a gap too narrow, by a few tenths of an eV or, in the widest, by over 2 eV, so levels may lie further from one edge or both than is given, and one just inside the true gap may be missed."]}, "run_times": {"this_property": ["Our DFT code, r²SCAN single point (32 atoms, 3×3×3 k-mesh): 4 s on 4 vCPUs (AMD EPYC).", "Our DFT code, HSE06 single point (32 atoms, 16 k-points): 14 s on 16 vCPUs (Intel Xeon).", "Our DFT code, r²SCAN single point with band energies (32 atoms, 4×4×4 k-mesh, bands at 4 k-points): 4 s on 4 vCPUs (AMD EPYC).", "Our DFT code, r²SCAN DFPT Γ-point phonons, permittivity and Born charges with their ground state (32 atoms, 3×3×3 k-mesh, further k-points of its own for the field's response): 15 s on 16 vCPUs (AMD EPYC).", "pydefect, finite-size charge corrections, 7 runs: 2 s each on 4 vCPUs, summing to 14 s.", "Its runs, timed or not, include those on the perfect crystal, and the semilocal search for the defect's structures."]}}